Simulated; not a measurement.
{"material": "MnAs on InAlP₂(001)", "family": "semiconductors under one contact", "design": {"semiconductor": "InAlP2", "face": "(001)", "contact": "MnAs"}, "method": "Our DFT code. The contact is strained by up to 7% to fit the semiconductor's face, in up to eight orientations. For each, the learned potential PET-MAD searches where the two crystals end and how their outer atoms lie. Cells are ranked by its interface energy plus its energy for straining 1 nm of the contact. The lowest four, of those within 0.4 J/m² of the lowest, are relaxed in r²SCAN with PAW at 480 eV. Each alternates semiconductor and contact, with no vacuum and two interfaces, which are searched separately. Unless the face is polar, its barrier is the mean of the two. The electrostatic potential in the semiconductor's middle places the bulk's HSE06 band edges against r²SCAN's Fermi level, and the result is the mean over the cells. A cell's k-mesh is shifted to leave out the zone's centre and its other high-symmetry points, so that r²SCAN's narrow gap holds the Fermi level back less. VASP supplied the edges' small steps from the k-mesh to the true extrema, and the valence edge's rise by spin–orbit coupling.", "check_against_measurements": {"summary": "The calculated electron barriers were compared with 84 published values, for cleanly laid metals and a few silicides on 16 semiconductors, and their difference between two semiconductors under one contact was 0.42 eV off (root mean square), or 0.38 eV without two partly finished cases. Diamond, SiC, GaN and ZnO were then set aside, as their barriers had been 0.6 to 1.2 eV off in separate checks of changing the contact, and on the other eleven it was 0.30 eV off, against 0.58 eV for predicting none, with barriers that were 0.16 eV too low on average, and nearly 0.4 eV on ZnS, ZnTe and CdTe. The difference between two contacts on one III–V crystal was worse than predicting none, and so was that between two nitrides or other such compounds on Si or Ge. On Ge, counting a later comparison, six of the seven contacts that were calculated under 0.35 eV measure 0.49 to 0.60. The ordered alloys, InAs, GaSb, AlSb, AlP, BP, BAs, BeTe, CdSe, the polar faces of CdS, compound contacts on any of these but Si and Ge, hole barriers, interface energies and the effect of changing the face are unchecked.", "properties": {"electron barrier": {"bar": "missed, with an error in a change of 0.42 eV, against a bar of 0.40 and 1.50 for predicting no change, once two partly finished cases are counted", "least_change_taken_as_resolved": "0.45 eV"}}, "failed": {"a barrier's change between two contacts on one III–V crystal": "an error in a change of 0.22 eV, against a bar of 0.40 and 0.17 for predicting no change", "a barrier's change between two nitrides or other such compounds on Si or Ge": "an error in a change of 0.36 eV, against a bar of 0.40 and 0.26 for predicting no change"}}, "no_result": "1 of its 1 cells gave no result, as their electrons didn't reach self-consistency, their distances or energies were impossible, or their runs were lost.", "run_times": ["structure search with the learned potential PET-MAD (124 atoms): 638 s on 16 vCPUs (AMD EPYC)."]}